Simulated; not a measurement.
{"material": "amorphous Zn₄₉In₃₉Al₁₂ oxide", "nominal_atomic_percent": {"Al": 5.32, "In": 17.29, "O": 55.65, "Zn": 21.73}, "how_its_cells_were_made": "The learned potential PET-MAD-S 1.6 cooled 6 melts of about 99 atoms (starting temperature 2900 to 3400 K) at 63 to 75 K/ps, with its pressure corrected to DFT's, to 45% of their starting temperature, and then to 300 K in a few ps. VASP, in r²SCAN+rVV10 without spin, then relaxed each glass's atoms and volume at 0 K. Springs kept the hot anions from pairing. So fast a quench leaves more disorder than a real glass has, and the composition may really crystallise or unmix.", "cell": "Number 4 of 6. One cell's values scatter about the glass's.", "atoms_in_the_cell": {"Al": 5, "In": 17, "O": 55, "Zn": 22}, "structure": {"method": "A learned potential's quench, last relaxed in r²SCAN+rVV10 by our DFT code.", "cubic_cell_side_angstrom": 10.77, "positions_angstrom": {"Al": [[8.31, 8.33, 2.55], [9.11, 0.54, 3.11], [9.72, 9.11, 5.4], [4.39, 0.0, 3.64], [5.2, 9.17, 9.53]], "In": [[2.26, 6.75, 9.69], [9.85, 6.58, 7.68], [3.03, 1.47, 6.23], [4.49, 7.23, 4.07], [0.0, 0.84, 0.05], [2.98, 3.44, 0.28], [5.32, 1.55, 8.77], [1.57, 1.4, 2.85], [2.82, 9.87, 0.17], [10.27, 3.53, 6.21], [5.32, 1.84, 1.55], [2.19, 6.65, 2.17], [10.37, 8.13, 10.48], [8.3, 9.54, 8.03], [6.91, 1.75, 5.51], [10.02, 6.19, 4.55], [4.6, 3.59, 3.92]], "O": [[9.31, 8.03, 3.94], [1.47, 0.02, 9.43], [8.37, 10.03, 2.17], [1.48, 0.05, 1.37], [0.94, 1.97, 6.84], [3.44, 2.51, 8.12], [8.81, 4.19, 1.78], [5.26, 0.94, 6.58], [8.33, 6.3, 6.17], [5.57, 6.75, 5.68], [2.93, 6.21, 7.66], [7.22, 0.25, 8.88], [6.76, 2.97, 8.32], [2.75, 10.12, 6.8], [3.35, 3.43, 5.57], [10.75, 7.69, 5.99], [8.89, 7.41, 1.14], [1.22, 2.78, 10.3], [8.08, 1.78, 3.78], [10.15, 1.54, 2.03], [5.84, 3.98, 2.28], [0.73, 7.81, 8.65], [9.91, 4.55, 7.98], [7.1, 1.38, 0.75], [5.42, 5.17, 7.85], [4.68, 9.37, 4.65], [10.16, 10.59, 4.41], [9.47, 2.35, 9.96], [9.19, 4.27, 4.5], [8.66, 7.69, 9.0], [2.76, 0.42, 4.28], [8.8, 1.93, 6.58], [6.39, 5.69, 10.71], [9.52, 10.03, 10.22], [3.75, 8.24, 9.9], [0.43, 5.7, 2.79], [2.37, 7.63, 4.44], [4.47, 10.41, 1.91], [7.99, 9.31, 5.95], [1.51, 8.04, 0.68], [5.31, 1.48, 3.78], [3.07, 5.48, 0.44], [4.87, 2.9, 10.49], [3.39, 5.31, 3.52], [5.67, 8.67, 7.91], [3.27, 2.54, 2.16], [6.39, 3.76, 5.1], [4.26, 7.32, 2.01], [6.7, 7.87, 3.12], [4.48, 10.75, 9.82], [0.83, 2.84, 4.09], [0.1, 5.83, 10.38], [0.78, 5.18, 5.75], [10.2, 9.94, 7.08], [6.45, 8.87, 0.0]], "Zn": [[10.55, 4.03, 9.71], [10.13, 3.39, 2.99], [1.71, 1.8, 8.67], [5.08, 5.61, 1.31], [8.33, 2.75, 0.71], [7.45, 7.16, 10.45], [9.91, 5.69, 1.3], [7.73, 10.45, 0.19], [1.93, 4.4, 4.42], [7.2, 7.73, 5.22], [5.56, 8.78, 1.76], [4.83, 6.96, 7.55], [1.79, 6.82, 6.21], [4.93, 9.79, 6.55], [10.35, 0.82, 6.09], [8.34, 1.91, 8.49], [6.78, 5.12, 6.42], [7.54, 3.81, 3.4], [2.44, 9.39, 5.05], [6.15, 4.33, 9.48], [3.76, 4.31, 7.31], [1.18, 9.59, 7.92]]}}, "density": {"method": "The volume that VASP's r²SCAN+rVV10 gave after the learned potential's quench.", "known_error": "It was 4% from the measured density (root mean square) in 45 oxide glasses and dense films.", "g_per_cm3": 5.85}, "thermal_conductivity": {"method": "Calculated by the harmonic theory of Allen and Feldman, in r²SCAN+rVV10 without spin, by our plane-wave PAW DFT code. That relaxed the cell's atoms again at its volume, to 0.003 eV/Å, and found its force constants by perturbation theory, at 500 eV and Γ. They were interpolated to 4×4×4 wavevectors, with the long-ranged forces of the Born charges. A mode's diffusivity sums its couplings to the others by the heat flux, and we gave that sum's delta function a Gaussian's standard deviation of 1 meV, which is four spacings of the lower half of the modes. The modes have Bose–Einstein statistics, and the structure is frozen at every temperature. Anharmonicity, the long free paths of sound waves, any electrons' heat and a film's interfaces are left out.", "known_error": "It usually reads low, and it failed its check on films. For about 55 bulk oxide glasses at room temperature, it gave a median 0.8 of the measured value, and 0.65 to 1.1 for eight in ten. About a quarter of those were measured as diffusivities, which we multiplied by our own heat capacities. For 19 oxide and nitride films the median was 0.8 too, but that range was 0.5 to 1.6, and it predicted the changes between one laboratory's films no better than assuming none. In–Zn and In–Ga–Zn oxides read 0.45 to 0.75, and no oxide of Hf or Zr could be checked. Other temperatures are nearly unchecked, and the cold values can be much lower still, as Si₃N₄'s was at 100 K.", "at_300_k_w_per_m_k": 0.713, "along_x_y_and_z_at_300_k_w_per_m_k": [0.697, 0.726, 0.716], "by_temperature_w_per_m_k": {"100 K": 0.408, "150 K": 0.531, "200 K": 0.616, "250 K": 0.673, "300 K": 0.713, "400 K": 0.76, "500 K": 0.786, "600 K": 0.801}}, "dielectric_response": {"method": "Perturbation theory in r²SCAN+rVV10 by our DFT code, on a shifted 2×2×2 mesh, with the ions' part from the harmonic modes at Γ. One soft mode can dominate that part in a cell.", "known_error": "These weren't themselves checked against measurements. In 356 oxide cells both constants were a median 2% above those of a method in VASP, whose static constant erred by about 25% against measured oxides. That one was 1.6 to 1.8 times too high for five of nine films with much La or Zr, and only 0.4 to 0.6 of the four highest measured constants, those of Nb₂O₅, SrTa₂O₆, LaLuO₃ and a bismuth borate.", "electronic_dielectric_constant": 4.18, "static_dielectric_constant": 14.7, "mean_born_charges_e": {"Al": 2.7, "In": 3.19, "O": -2.06, "Zn": 2.08}}, "run_times": ["r²SCAN+rVV10 relaxation, perturbation theory with a field and Allen–Feldman sums in our DFT code (99 atoms): 610 s on 16 vCPUs (AMD EPYC)."]}